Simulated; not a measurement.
{"property": "charge levels of a point defect", "host": "bulk 2H-WS₂", "formula": "WS2", "space_group": "P6_3/mmc", "defect": "Se on a site of S", "symbol": "Se_S", "method": "The defects' values and the gaps are calculated by DFT, and not measured. The main ones are the hybrid HSE06's, with r²SCAN's beside them where those were obtained. The program is the DFT code, a plane-wave PAW code, at 420 eV, with one mean-value k-point in each supercell. In every functional the cell is held at the measured lattice, and the host's sites and the distances between them are r²SCAN's. At each charge r²SCAN relaxed many starts in the small cell (sites, bonds made or broken, spins and random moves), and the best of those in the main cell. HSE06 then relaxed the best few at the charges that might be stable, with further starts where a carrier might settle on one atom. Charged cells have Kumagai and Oba's correction (Phys. Rev. B 89, 195205), by our own code, with the static permittivity. Band edges are the perfect crystal's in the same functional, a hybrid's from a coarse mesh plus r²SCAN's change to a fine one, and they aren't shifted to the measured gap. As a check of the size, r²SCAN's lowest structures were relaxed again in the large cell. There is no spin–orbit coupling, dispersion term or vibrational energy. Each run's spin is collinear and fixed. Open shells with no net spin were tried only on dangling bonds in a covalent crystal, or where some moments had turned over by themselves. Holes on separate anions were mostly tried only with parallel spins, so their net spin is undecided.", "known_error": "Against 60 measured levels of pairs, most of them in Si and none a deep one in an oxide, this method's HSE06 missed by 0.09 eV on average and by at most 0.42, so close levels or spins may be in the wrong order, and 14 of the 60 came out metastable or at or beyond a band's edge. Against 18 measured binding energies HSE06 missed by 0.21 eV on average and by at most 0.74, nearly always binding too strongly. Other functionals' values weren't checked against measurements. Levels in wide-gap oxides and nitrides are probably less sure, since they move with the share of exact exchange. The large cell moved about 95% of r²SCAN's levels and bindings by 0.09 eV or less, though it tends to move a layered host's further. Searching 61 defects again, with three times the random moves, found a lower state in HSE06 for 5 of them, by 0.2 to 0.5 eV, and at 7 of 183 stable charges.", "definitions": "Each charge has the lowest sites, shape and spin that were found for it, so a level may join states on unlike sites. Levels are thermodynamic. Stable charges, structures and unlabelled values are HSE06's. A level at or just beyond an edge is of a localised state, and may lie inside the real gap, above all where HSE06's is too narrow. Another functional's values are for the same charges, from its own valence band, and may lie outside its own gap. They're left out where no such state was obtained in it, or its lowest isn't counted. A state isn't counted if a carrier has over 30% of its weight spread on the far half of the atoms, so shallow, hydrogen-like levels are missing, and such a donor or acceptor shows as charged across the gap. Nor is one in which the host breaks down at an extreme charge, by joining its anions with more holes than the parts bring or by further atoms leaving their sites, though most that have a milder charge's shape do count, as do most pairs with v_O at +2. Such states weren't searched in full. A state's energy is its cell's less the perfect cell's, with its electrons exchanged at the valence band's top and no reservoir for its atoms. Its nearest atoms are in Å from its middle. An atom's moment is the spin in its share of the cell, which can be a neighbour's dangling bond's. A small v is a vacancy.", "notes_with_values_in_HSE06_unless_they_name_another_method": [], "band_gap_eV": {"HSE06": 1.51, "r2SCAN": 1.09}, "stable_charges_in_HSE06": [0], "charge_transition_levels": [], "states": [{"method": "HSE06", "charge": 0, "stable_for_fermi_levels_eV": [0.0, 1.51], "net_spin_μB": 0, "structure": "One Se lies on a 3-fold site of S, with 3 W at 2.51 Å and 7 S at 3.17 to 3.24 Å.", "energy_eV": {"HSE06": -4567.516}, "of_which_Kumagai_Oba_correction_eV": 0, "nearest_atoms": ["Se 0.00 0.00 0.00", "W 1.59 -0.92 -1.71", "W 0.00 1.84 -1.71", "W -1.59 -0.92 -1.71", "S -1.58 2.74 -0.16", "S 1.58 -2.74 -0.16", "S 3.17 0.00 -0.16", "S 1.58 2.74 -0.16", "S -3.17 0.00 -0.16", "S -1.58 -2.74 -0.16", "S 0.00 0.00 -3.24"]}], "search": {"charges_tried": [-2, -1, 0, 1, 2], "r2SCAN_relaxations_in_the_small_cell": 132, "r2SCAN_relaxations_in_the_main_cell": 5, "HSE06_relaxations": 1}, "host_crystal": {"lattice": "measured (Schutte et al., Journal of Solid State Chemistry, 1987, doi:10.1016/0022-4596(87)90057-0), with the atoms relaxed in r²SCAN", "primitive_cell_Å": ["3.1530 0.0000 0.0000", "-1.5765 2.7306 0.0000", "0.0000 0.0000 12.3230"], "atoms_Å": ["W 0.0000 1.8204 3.0808", "W 1.5765 0.9102 9.2423", "S 0.0000 1.8204 7.6779", "S 1.5765 0.9102 4.6451", "S 1.5765 0.9102 1.5164", "S 0.0000 1.8204 10.8066"], "static_permittivity_in_r2SCAN_xx_yy_zz": [13.4, 13.4, 5.8], "supercells": {"small": {"atoms": 72, "nearest_image_Å": 10.9}, "main": {"atoms": 120, "nearest_image_Å": 12.6, "matrix": [[0, -4, 0], [1, 0, 1], [-5, -3, 0]], "k_point": [0.23, 0.27, 0.25]}, "large": {"atoms": 240, "nearest_image_Å": 17.6}}}, "run_times": ["search of many r²SCAN relaxations, four at a time, in the small cell, 5 runs (72 atoms): 254 to 1,292 s each on 16 vCPUs (AMD EPYC, Intel Xeon).", "r²SCAN relaxation, in the main cell, 6 runs: 48 to 108 s each on 8 vCPUs (AMD EPYC).", "HSE06 band edges, in the primitive cell (6 atoms): 13 s on 32 vCPUs (AMD EPYC).", "r²SCAN band edges, in the primitive cell, 2 runs (6 atoms): 6 to 11 s each on 32 vCPUs (AMD EPYC).", "HSE06 relaxation, in the main cell, 2 runs: 6 s each on one H100.", "r²SCAN relaxation, in the large cell, 2 runs: 4 to 5 s each on one H100."]}